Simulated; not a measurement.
{"formula": "Na2CaP4O12", "space_group": "P4/nbm", "property": "spin–orbit splittings at the band edges", "method": {"name": "r²SCAN with spin–orbit coupling", "program": "dft", "known_error": "In our tests on 11 semiconductors with no atom heavier than tellurium, r²SCAN's split-off energies were typically 5% under the measured ones (in Carrier and Wei, arXiv:cond-mat/0403409), while its gaps are usually too narrow, and its spin splittings have had only one test against measurement (Sakano et al., arXiv:1205.3005)."}, "notes": ["The bands, and so the gap, were made self-consistent with spin–orbit coupling, with no atom moved.", "The crystal has an inversion, which with time reversal keeps every level twofold, so no band's spins are split.", "The remaining notes are on the crystal's structure and ground state.", "The gap in r²SCAN is typically 20 to 30% too narrow, by our tests."], "structure": {"origin_choice": 2, "cell": {"a": 9.645, "c": 4.95}, "sites": [["Na", "4e", 0, 0, 0], ["Ca", "2a", 0.25, 0.25, 0], ["P", "8l", 0.5319, 0.25, 0.5], ["O", "8m", 0.1369, 0.8631, 0.3712], ["O", "16n", 0.0436, 0.1889, 0.2672]], "relaxed_in": "r²SCAN", "starting_structure": "a measured one from the Crystallography Open Database"}, "values": {"r²SCAN_gap_without_the_coupling_eV": 6.35, "r²SCAN_gap_with_the_coupling_eV": 6.35, "valence_top_at": "Γ", "conduction_bottom_at": "Γ", "valence_spin_splitting_meV": 0, "valence_spin_splitting_coefficient_α_eV_Å": 0, "conduction_spin_splitting_meV": 0, "conduction_spin_splitting_coefficient_α_eV_Å": 0}, "ground_state": {"method": "r²SCAN", "program": "dft", "energy_above_hull_meV_per_atom": 0, "magnetic_order": "none"}, "notes_on_the_results": {"notes": ["Without the coupling, neither edge is a threefold level that lies clear of the other bands, so no split-off energy is given."]}, "run_times": {"this_property": ["r²SCAN+SOC single point with band energies (38 atoms, 24 k-points, with a search for the band edges over many further k-points): 34 s on 16 vCPUs (AMD EPYC)."]}}